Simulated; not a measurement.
{"formula": "La10OSe14", "space_group": "I4_1/acd", "property": "relaxed structure and ground state", "method": {"name": "AM05", "program": "VASP 6.6.1", "in_general": "The crystal is relaxed with density functional theory in VASP, a plane-wave PAW code, using AM05, a GGA functional, with spin. DFT starts from a learned potential's guess (PET-MAD or PET-OMat) where that lies near the starting structure, and from the starting structure too where the guess goes far. A few collinear magnetic orders are tried wherever a moment survives, and the relaxation keeps the starting symmetry unless such an order lowers it. All this is at 0 K, for perfectly ordered crystals, without zero-point energy, spin–orbit coupling, a Hubbard U or long-range dispersion forces. VASP gives the energies, forces and stresses, and our own optimiser moves the atoms and the cell, with the stress corrected for the finite cutoff."}, "values": {"volume_Å3_per_atom": 26.0, "density_g_per_cm3": 6.41, "band_gap_eV": 1.47, "least_direct_gap_eV": 1.51, "magnetic_order": "none"}, "structure": {"origin_choice": 2, "cell": {"a": 15.789, "c": 20.861}, "sites": [["La", "16f", 0.1337, 0.3837, 0.125], ["La", "32g", 0.0046, 0.3793, 0.3097], ["La", "32g", 0.1303, 0.0269, 0.0474], ["O", "8a", 0, 0.25, 0.375], ["Se", "16e", 0.3559, 0, 0.25], ["Se", "32g", 0.0219, 0.1185, 0.5013], ["Se", "32g", 0.0388, 0.0709, 0.1719], ["Se", "32g", 0.1583, 0.0705, 0.9076]], "relaxed_in": "AM05", "starting_structure": "a measured one from the Crystallography Open Database", "before_relaxation": {"space_group": "I4_1/acd", "origin_choice": 2, "cell": {"a": 15.92, "c": 21.065}, "sites": [["La", "16f", 0.1333, 0.3833, 0.125], ["La", "32g", 0.0043, 0.3796, 0.3096], ["La", "32g", 0.13, 0.0269, 0.0472], ["O", "8a", 0, 0.25, 0.375], ["Se", "16e", 0.3552, 0, 0.25], ["Se", "32g", 0.0219, 0.1187, 0.5012], ["Se", "32g", 0.0391, 0.071, 0.1717], ["Se", "32g", 0.1578, 0.0705, 0.9073]]}}, "measured": ["The calculation began from the structure of COD 1508488 (Weber et al., Crystals, 2012, doi:10.3390/cryst2031136)."], "notes_on_the_results": {"notes": ["Relaxed La₁₀OSe₁₄: space group I4_1/acd, 100 atoms in the primitive cell, 26.00 Å³ per atom, 6.41 g/cm³", "Neighbours: La1 has 8 Se at 2.98 to 3.19 Å. La2 has 1 O at 2.45 Å and 7 Se at 2.92 to 3.45 Å [1 more Se at 4.02 Å]. La3 has 8 Se (7 at 2.96 to 3.08 and 1 at 3.53 Å) and 1 La at 3.85 Å. O has 4 La at 2.45 Å. Se1 has 6 La (2 at 2.99, 2 at 3.17 and 2 at 3.19 Å). Se2 has 5 La at 2.92 to 3.45 Å. Se3 has 5 La at 2.98 to 3.13 Å. Se4 has 6 La at 3.02 to 3.53 Å.", "Elemental O couldn't be calculated in AM05, so there is no formation energy.", "Magnetism: no moments survive from a start with parallel spins.", "Band gap (AM05): 1.47 eV, indirect, from Γ to a point near k = (0, 0, 0.33). At their nearest, the two edges' k-points lie 0.10 Å⁻¹ apart. The least direct gap is 1.51 eV, at Γ. Here k is in the reciprocal axes of the conventional cell."]}, "run_times": {"this_calculation": ["The learned potential PET-MAD, first guess at the structure, which DFT may not use (100 atoms): 20 s on 4 vCPUs (AMD EPYC).", "VASP, AM05 single point, 2 runs (100 atoms): 65 min (2×2×2 k-mesh) and 2.3 h (4 k-points, spin-polarised, light settings) on 32 vCPUs.", "The learned potential PET-OMat, finite-difference Hessian to precondition DFT's relaxation (100 atoms): 18 s on 4 vCPUs (AMD EPYC).", "VASP, AM05 relaxation (100 atoms, 4 k-points, 5 steps): 8.7 h on 32 vCPUs (AMD EPYC).", "VASP, AM05 single point with band energies (100 atoms, 4 k-points, bands at 39 k-points): 7.5 h on 32 vCPUs (AMD EPYC).", "Together these used 626 vCPU-hours."]}}